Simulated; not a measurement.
{"formula": "Rh2AuIn4", "space_group": "R-3m", "property": "plasma frequency and Fermi velocity", "method": {"name": "r²SCAN", "program": "The DFT code and BoltzTraP2 26.3.1", "known_error": "In our tests on 28 metals, its plasma frequencies missed the measured ones by 13% in the median and were mostly too high, most of all in the magnets Fe and FeSn, at 1.7 and 2.6 times the measured."}, "notes": ["BoltzTraP2 interpolated the bands from 438 irreducible k-points. The sums over the Fermi surface are at 300 K, without spin–orbit coupling. The plasma frequency is Drude's, unscreened. All electrons are taken to have one mean free path λ, which isn't calculated. Correlations that make electrons heavier are left out."], "values": {"plasma_frequency_eV": 5.01, "rms_fermi_velocity_1e5_m_per_s": 7.09, "resistivity_times_mean_free_path_1e-16_ohm_m2": 14.6, "lowest_plasma_frequency_eV": 4.14, "highest_plasma_frequency_eV": 5.39, "resistivity_times_mean_free_path_along_best_axis_1e-16_ohm_m2": 13.0, "resistivity_times_mean_free_path_along_worst_axis_1e-16_ohm_m2": 19.4}, "structure": {"cell": {"a": 4.194, "c": 28.955}, "sites": [["Rh", "6c", 0, 0, 0.0967], ["Au", "3a", 0, 0, 0], ["In", "6c", 0, 0, 0.196], ["In", "6c", 0, 0, 0.3877]], "relaxed_in": "r²SCAN", "starting_structure": "a calculated one from the Alexandria database"}, "ground_state": {"method": "r²SCAN", "program": "dft", "energy_above_hull_meV_per_atom": 110, "magnetic_order": "none"}, "notes_on_the_results": {"notes": ["The plasma frequency is 5.39 eV in the ab plane and 4.14 along c, with a root mean square of 5.01. On their own k-mesh, these sums have 0.40 states per eV and atom at the Fermi level.", "The resistivity times λ is 13.0 × 10⁻¹⁶ Ω m² in the ab plane and 19.4 along c, with a harmonic mean of 14.6."]}, "run_times": {"this_property": ["r²SCAN single point with band energies, 2 runs (7 atoms, 392 k-points): 25 s (bands at 66 k-points) and 28 s (bands at 169 k-points) on 4 vCPUs (Intel Xeon).", "r²SCAN single point with band energies, 3 runs (7 atoms, 392 k-points): from 10 s to 20 s (both of those: bands at 320 k-points) on 16 vCPUs, summing to 46 s.", "BoltzTraP2, band interpolation and Boltzmann transport, 3 runs (7 atoms, 6 bands): from 11 s (66 irreducible k-points) to 12 s (169 irreducible k-points) on 4 vCPUs (AMD EPYC), summing to 34 s.", "Together these used 18 vCPU-minutes."]}}